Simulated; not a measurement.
{"formula": "AgWAsO6", "space_group": "P-31c", "property": "Bader charges", "method": {"name": "r²SCAN, with Bader's analysis of the density", "program": "our DFT code", "known_error": "In our tests on over 100 crystals, our DFT code's and VASP's mean charges of an element differed by 0.01 e in the median, and by about 0.3 e at most, in perchlorates, where our DFT code's match a calculation with all the electrons."}, "notes": ["A Bader charge is not an oxidation state: in a salt it's usually smaller, and in an alloy it also counts how the atoms share the space.", "Our own script averages the atoms' charges, and gives any maximum of the density on a bond between two like atoms of a non-metal or metalloid to those atoms.", "The values leave out spin–orbit coupling.", "The remaining notes are on the crystal's structure and ground state.", "r²SCAN puts Cu's and Ag's filled d levels too high, so such a compound's gap is typically 0.8 to 1.5 eV too narrow, and can close."], "structure": {"cell": {"a": 5.051, "c": 10.262}, "sites": [["Ag", "2b", 0, 0, 0], ["W", "2c", "1/3", "2/3", 0.25], ["As", "2d", "2/3", "1/3", 0.25], ["O", "12i", 0.0123, 0.3911, 0.6485]], "relaxed_in": "r²SCAN", "starting_structure": "a calculated one from the Alexandria database"}, "values": {"mean_charges_e": {"Ag": 0.82, "W": 3.11, "As": 2.86, "O": -1.13}, "mean_basin_volumes_Å3": {"Ag": 18.5, "W": 8.9, "As": 6.0, "O": 13.3}}, "ground_state": {"method": "r²SCAN", "program": "our DFT code", "energy_above_hull_meV_per_atom": 100, "magnetic_order": "none"}, "run_times": {"this_property": ["Our DFT code, r²SCAN single point with Bader charges (18 atoms, 256 k-points): 27 s on 4 vCPUs (AMD EPYC)."]}}